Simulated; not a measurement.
{"formula": "La5AuIn4", "space_group": "P4/mmm", "property": "magnetic moments under pressure", "method": {"name": "r²SCAN, from cells of slightly less and more volume with the shape and atoms relaxed, at 0 K", "program": "dft", "known_error": "In our tests of r²SCAN on three strongly magnetic metals, the net moment's fall with pressure was within 12% of the measured one in two of them, but three times too small in YFe₂, and in 29 crystals whose d ln m/d ln V was 1 or more, another meta-GGA found no magnetic order in half, and typically differed by a factor of two in the rest."}, "notes": ["The values leave out spin–orbit coupling."], "caution": "Some of these results are doubtful; see the notes after them.", "structure": {"cell": {"a": 3.749, "c": 21.404}, "sites": [["La", "1a", 0, 0, 0], ["La", "2g", 0, 0, 0.2059], ["La", "2g", 0, 0, 0.4116], ["Au", "1d", 0.5, 0.5, 0.5], ["In", "2h", 0.5, 0.5, 0.1029], ["In", "2h", 0.5, 0.5, 0.309]], "relaxed_in": "r²SCAN", "starting_structure": "a calculated one from the Alexandria database"}, "values": {"log_moment_slope_with_log_volume": null, "hydrostatic_bulk_modulus_GPa": 51.2}, "ground_state": {"method": "r²SCAN", "program": "dft", "energy_above_hull_meV_per_atom": 34, "magnetic_order": "ferrimagnetic", "kind_of_order_is_decided_in_this_method": false}, "notes_on_the_results": {"notes": ["With 2% less and more volume (steps of 0.02 in ln V), and the shape and atoms relaxed, in the same magnetic order, the pressure changes by +1.05 and −0.99 GPa, which is a bulk modulus of 51.2 GPa. Each 1% of volume changes a by 0.47% and c by 0.05%.", "The integral of the spin density's size, which is 0.11 μB per atom, changes by −3.61% when squeezed and by −0.40% when stretched. Those make no single slope, as where the spin state changes. The squeezed side alone gives a d ln m/d ln V of 1.81 and the stretched side −0.20, and neither counts as a result.", "The remaining notes are on the crystal's structure and ground state.", "The magnetic order is undecided, since the lowest states are too close to rank with confidence. DFT often gives a metal weak moments that the real one lacks, so this one's may not be real."]}, "run_times": {"this_property": ["r²SCAN relaxation in a fixed cell, 7 runs (10 atoms, 507 k-points, spin-polarised): from 21 s (1 step) to 84 s (3 steps) on 16 vCPUs, summing to 6.1 min."]}}